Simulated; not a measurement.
{"formula": "V6Mo5Co", "space_group": "Immm", "property": "relaxed structure and formation energy", "method": {"name": "r²SCAN", "program": "dft", "known_error": "On magnetic metals in our tests, it missed measured formation enthalpies by 0.08 eV per atom and volumes by 2% on average. Its competing phases and elements may have used any of our builds. Put on one zero, their energies agreed within 0.13 meV per atom in nine of ten, but about one magnetic run in fifty ended in another state."}, "notes": ["A learned potential took the relaxation's first steps, and DFT finished it. No distortion of lower symmetry was looked for, except any that an order of spins or orbitals brings, so the crystal may be unstable against one.", "The hull is built from a list of measured and predicted phases of these elements, in the same method. Most of those were relaxed by a learned potential and then loosely by DFT, which in a few left the potential's cell as it was.", "In our tests the cohesive energies of 22 transition metals missed by 0.4 eV per atom on average, and a compound carries its elements' errors in proportion.", "The states at the Fermi level are averaged over about 0.1 eV.", "A label such as V1 counts that element's sites, in the structure's order.", "The formation energy is relative to bcc V, bcc Mo and ferromagnetic fcc Co (lower in r²SCAN than its usual form).", "Our list of phases has no other structure of this formula, so none was compared.", "r²SCAN puts the magnetic metals Cr, Fe and Co too low in energy beside many of their compounds, so one that has been made can seem unstable, most of all where that element is among its competing phases. In our tests, the formation energies of CoSb, Co₂P, Zr₂Co, HfCo₂, FeGe, FeSi and Cr₃Si lay about 0.1 to 0.2 eV per atom above measured ones, but those of Pt's alloys with Cr or Fe (CrPt₃, FePt, FePt₃ and Fe₃Pt) lay about as far below.", "r²SCAN can give a metal moments that are too large, or that the real one lacks, and can choose the wrong order."], "values": {"formation_energy_eV_per_atom": -0.114, "energy_above_hull_meV_per_atom": 30, "cohesive_energy_eV_per_atom": 5.19, "band_gap_eV": 0.0, "states_at_fermi_level_per_eV_per_atom": 0.6, "unenhanced_sommerfeld_coefficient_mJ_per_K2_per_mol_of_atoms": 1.42, "density_g_per_cm3": 8.4, "volume_Å3_per_atom": 13.9, "magnetic_order": "ferromagnetic", "kind_of_order_is_decided_in_this_method": true, "net_moment_μB_per_formula_unit": 0.45, "dimensions_of_bonding": 3, "is_polar": false, "nearest_neighbours_Å": {"V–Mo": 2.58, "V–Co": 2.62}, "neighbours": {"V1": "6 Mo (2 at 2.58, 2 at 2.62 and 2 at 2.64 Å), 2 Co at 2.62 Å and 6 V (5 at 3.02 and 1 at 3.03 Å)", "V2": "7 Mo (5 at 2.62, 1 at 2.63 and 1 at 2.68 Å), 1 Co at 2.62 Å and 6 V (2 at 3.02, 2 at 3.03 and 2 at 3.05 Å)", "Mo1": "8 V at 2.62 Å, 2 Co at 3.03 Å and 4 Mo at 3.04 Å", "Mo2": "8 V (4 at 2.62, 2 at 2.63 and 2 at 2.64 Å) and 6 Mo (2 at 3.03, 2 at 3.04 and 2 at 3.07 Å)", "Mo3": "8 V (2 at 2.58, 4 at 2.62 and 2 at 2.68 Å), 2 Co at 2.99 Å and 4 Mo (2 at 3.03 and 2 at 3.07 Å)", "Co": "8 V at 2.62 Å and 6 Mo (4 at 2.99 and 2 at 3.03 Å)"}, "lowest_mixture_of_other_formulas": [{"formula": "V2Mo3", "space_group": "R-3m", "share_of_atoms": 0.694, "formation_energy_eV_per_atom": -0.137, "structure_is_from": "Alexandria"}, {"formula": "V3Co", "space_group": "Pm-3n", "share_of_atoms": 0.278, "formation_energy_eV_per_atom": -0.16, "structure_is_from": "the Materials Project"}, {"formula": "VCo", "space_group": "Pm-3m", "share_of_atoms": 0.028, "formation_energy_eV_per_atom": -0.155, "structure_is_from": "the Materials Project"}], "energy_above_that_mixture_meV_per_atom": 30}, "structure": {"cell": {"a": 4.28, "b": 6.056, "c": 12.872}, "sites": [["V", "4g", 0, 0.2504, 0], ["V", "8l", 0, 0.2501, 0.3343], ["Mo", "2b", 0, 0.5, 0.5], ["Mo", "4i", 0, 0, 0.1674], ["Mo", "4j", 0.5, 0, 0.3379], ["Co", "2c", 0.5, 0.5, 0]], "relaxed_in": "r²SCAN", "before_relaxation": {"source": "a guess, made by putting other elements into a known structure and scaling its cell", "space_group": "Immm", "cell": {"a": 4.302, "b": 6.078, "c": 12.969}, "sites": [["V", "4g", 0, 0.2451, 0], ["V", "8l", 0, 0.252, 0.3322], ["Mo", "2b", 0, 0.5, 0.5], ["Mo", "4i", 0, 0, 0.1674], ["Mo", "4j", 0.5, 0, 0.3362], ["Co", "2c", 0.5, 0.5, 0]]}}, "run_times": {"relaxation_and_ground_state": ["The learned potential PET-OMat, first guess at the structure, which DFT may not use (12 atoms): 8 s on 4 vCPUs (AMD EPYC).", "r²SCAN single point, 9 runs (12 atoms): from 10 s (192 k-points, light settings) to 30 s (192 k-points, spin-polarised, light settings) on 4 vCPUs (AMD EPYC), summing to 3.3 min.", "r²SCAN single point, 10 runs (spin-polarised): from 8 s (12 atoms, 192 k-points, light settings) to 75 s (24 atoms, 288 k-points) on 16 vCPUs (AMD EPYC), summing to 4.5 min.", "r²SCAN relaxation, 4 runs (spin-polarised): from 18 s (12 atoms, 240 k-points, 5 steps) to 2.1 min (24 atoms, 288 k-points, 4 steps) on 16 vCPUs (AMD EPYC), summing to 3.6 min.", "r²SCAN single point with band energies (12 atoms, 576 k-points, bands at 220 k-points, spin-polarised): 33 s on 16 vCPUs (AMD EPYC).", "Together these used 2.5 vCPU-hours."]}}